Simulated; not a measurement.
{"formula": "Mn4GeSe8", "space_group": "F-43m", "property": "lattice thermal conductivity", "of": {"temperature_K": 600}, "method": {"name": "the phonons' Boltzmann equation with three-phonon, four-phonon and isotope scattering but none by electrons or spins, and wave-like tunnelling between branches, on forces from r²SCAN", "program": "The DFT code, phono3py 4.13 and FourPhonon 1.3, with our own scripts for the force constants", "known_error": "In our tests near 300 K, some in PBEsol, crystals that were too anharmonic for this method or had imaginary modes came out at 0.3 to 4 times the measured value."}, "notes": ["The crystal is taken as perfectly ordered, and any mixing of its elements on one kind of site, as in a solid solution, would usually lower the conductivity, and greatly if their masses differ widely.", "An element's sites are numbered in the order in which the structure lists them.", "The supercells' electrons are smeared by 0.2 eV, which weakens any anomaly that comes from the Fermi surface.", "Wavevectors q are in the reciprocal axes of the conventional cell.", "The remaining notes are on the crystal's structure and ground state.", "Without a U, r²SCAN can turn an insulating sulfide or selenide with moments into a metal, as r²SCAN did GaV₄S₈ in our tests, though most such metals had no gap in HSE06 either.", "r²SCAN can give a metal moments that are too large, or that the real one lacks, and can choose the wrong order."], "caution": "Some of these results are doubtful; see the notes after them.", "values": {"conductivity_W_per_m_K": null}, "structure": {"cell": {"a": 10.528}, "sites": [["Mn", "16e", 0.3841, 0.3841, 0.3841], ["Ge", "4a", 0, 0, 0], ["Se", "16e", 0.1359, 0.1359, 0.1359], ["Se", "16e", 0.6221, 0.6221, 0.6221]], "relaxed_in": "r²SCAN", "starting_structure": "a guess, made by putting other elements into another crystal's structure, and relaxing or resizing it with learned potentials"}, "ground_state": {"method": "r²SCAN", "program": "dft", "energy_above_hull_meV_per_atom": 50, "magnetic_order": "ferromagnetic"}, "notes_on_the_results": {"notes": ["The conductivity isn't settled, since in displacements as large as thermal motion's at 600 K the cubic forces are 32.6% of the harmonic ones, and we trust force constants of the lattice at rest only up to 30%. Its phonons' widths are on average 5.7% of their frequencies. The fitted force constants give no imaginary phonon.", "The solution itself came to 0.81 W/(m K), as a mean over directions. That and the figures below may be far off, and count as no values. In our tests, crystals that were too anharmonic mostly came out at 0.4 to 0.9 times their measured conductivities, but CuI at 4 times. The force constants were fitted to the forces in 60 randomly displaced supercells, without the long-range forces of Born charges, which need a gap.", "The forces are those of the ferromagnetic state that was calculated, at 0 K. Heat that the spins carry is left out, and so is their scattering of phonons. That scattering would lower the lattice's part, above all where the spins are disordered. In r²SCAN the crystal has no gap, or one of under 0.1 eV. Heat that electrons carry, which is most of a good metal's, is left out, and so is their scattering of phonons. In our test, InAs, InSb and black phosphorus, whose calculated gaps are under 0.1 eV, came within 13% of their measured conductivities. Cu, TiC and θ-TaN came within 15% of the lattice's part in published calculations that have that scattering, but W was 4 times as high. Al was about 2 to 3.5 times as high as published even without it. TiN, HfN, TaC and NbC, which were checked for their high values, were 4 to 9 times as high as published lattice parts.", "The heat capacity is 1.82 MJ/(m³ K). In displacements as large as classical thermal motion's, the cubic forces are 33% of the harmonic ones. The strongest bonds set that figure, which says little of a loosely held atom. Over all the modes, most of which carry little heat, the phonons' widths are on average 5.7% of their frequencies. Four-phonon collisions make 9% of the scattering of those that carry the heat.", "Half of the heat is carried by phonons below 28 cm⁻¹, and nine tenths below 93, in a spectrum that reaches 251 and whose widest gap runs from 171 to 196. Half is carried by free paths of over 12 nm, in modes that hold 0.63% of the heat capacity. Half is carried by phonons that are faster than 1.7 km/s, and half by those that live longer than 6.7 ps. These medians follow whichever modes still carry the heat, so more scattering can raise them.", "By frequency, in steps of 20 cm⁻¹ from zero, the shares of the heat are 18, 50, 15, 4, 5, 3 and 3%, with 2% above 140. By branch, counted from the lowest at each wavevector, the first 6 carry 25, 29, 28, 2, 1 and 1%, and the other 33 together 14%.", "These are the 8 modes with the largest shares of the heat on this mesh of 729 wavevectors, each with its number of equivalent wavevectors, its frequency, speed and lifetime, and their joint share: branch 3 at q = (1/9, 1/9, 1/9), ×8, 23 cm⁻¹, 3.7 km/s, 17 ps, 11.0%; branch 3 at q = (2/9, 0, 0), ×6, 24 cm⁻¹, 3.3 km/s, 14 ps, 4.8%; branch 2 at q = (1/9, 1/9, 1/9), ×8, 11 cm⁻¹, 1.7 km/s, 34 ps, 4.7%; branch 1 at q = (1/9, 1/9, 1/9), ×8, 11 cm⁻¹, 1.7 km/s, 34 ps, 4.7%; branch 1 at q = (1/3, 1/9, 1/9), ×24, 22 cm⁻¹, 1.9 km/s, 11 ps, 4.0%; branch 2 at q = (1/3, 1/9, 1/9), ×24, 23 cm⁻¹, 1.8 km/s, 11 ps, 3.5%; branch 1 at q = (2/9, 0, 0), ×6, 15 cm⁻¹, 2.0 km/s, 25 ps, 3.3%; branch 2 at q = (2/9, 0, 0), ×6, 15 cm⁻¹, 2.0 km/s, 25 ps, 3.3%. The modes nearest Γ also stand for the longer waves that the mesh misses, so their shares, and those of the lowest frequencies, depend on the mesh.", "It would be 8% higher without four-phonon scattering, the same with one isotope of each element, and the same by relaxation times. Tunnelling between modes gives 25% of it, or 0.20 W/(m K), which is left out of the shares of the heat above. Our own correction for the longest sound waves, which phono3py's mesh samples poorly, gives 12% of the conductivity. In grains of 100 nm, whose walls scatter every phonon, it is 0.69 W/(m K), or 85% as much. That includes 0.20 W/(m K) of tunnelling, which was calculated again with the walls' scattering added to the modes' widths. Of the heat in those grains, tunnelling aside, half is carried below 34 cm⁻¹ and nine tenths below 105, and the lowest three branches carry 78%. Tunnelling isn't calculated again for the mean values without four-phonon scattering and with one isotope of each element, but is held at 0.20 W/(m K).", "By the fitted force constants, the lowest optical mode at Γ is 75 cm⁻¹, with 67% of its kinetic energy on Se (58% on Se2) and 33% on Mn; and the lowest mode of the waves that double the cell, at L, is 34 cm⁻¹, moving the atoms mostly across the wavevector, with 70% of its kinetic energy on Se (45% on Se2 and 25% on Se1) and 27% on Mn. Under 40 cm⁻¹ the fit can be off by tens of cm⁻¹, and can hide a weak instability. A mode can be low because its atoms are heavy, so these shares needn't show which atom is held most loosely.", "At 600 K its phonons are strongly damped. Heat then also shifts their frequencies, which is left out, and can change the value by a third or more.", "A separate calculation of its harmonic spectrum, by frozen waves, found no imaginary mode at its own wavevectors."]}, "run_times": {"this_property": ["Drawing of randomly displaced supercells: 1 s on 4 vCPUs (Intel Xeon).", "r²SCAN single point, 64 runs (spin-polarised): from 39 s (39 atoms, 24 k-points) to 4.6 min (52 atoms, 32 k-points) on 16 vCPUs, summing to 1.8 h.", "phono3py and FourPhonon, phonon Boltzmann transport with three-phonon scattering and randomly sampled four-phonon processes, after a fit of force constants to given forces (13 atoms, 729 three-phonon q-points): 93 s on 16 vCPUs (Intel Xeon).", "Together these used 29 vCPU-hours."]}}